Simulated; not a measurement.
{"material": "amorphous Al₀.₇Ti₀.₃O₁.₆₅ on AlGaAs₂", "family": "amorphous insulators on silicon, germanium and other cubic channels", "design": {"channel": "AlGaAs2", "host": "Al", "guest": "Ti", "share": 0.3, "nitrogen": 0}, "what": "one cell of amorphous Al₀.₇Ti₀.₃O₁.₆₅", "formula": "Al30Ti13O71", "method": "Quenched from the melt with the learned potential PET-MAD, which also gave the vibrations, and relaxed with its cell in r²SCAN (our DFT code). The gap with vibrations is from one snapshot, so its difference from the gap at rest is noisy. A gap is at Γ. It passes over one filled level for every 20 anions, and up to as many empty ones that are spread over fewer than ten atoms. The optical permittivity is from r²SCAN in VASP.", "check_against_measurements": {"summary": "This method failed its check, against internal photoemission from one group on 12 channels and photoemission from seven groups on silicon. Between channels, a change in the insulator's conduction edge over the channel's valence edge was 0.68 eV off (root mean square), where 0.5 was allowed and predicting no change gives 0.70. A change of insulator was 0.69 eV off for electrons, against 0.64, and 0.87 for holes, against 0.92. Without silica, both were about twice as far off as predicting no change. Against internal photoemission, the conduction edges of insulators other than silica lay 0.5 eV too low on silicon, on average, and 0.5 eV too high on germanium. Barriers for holes were 0.7 eV too high on average, and Al₂O₃'s and HfO₂'s on silicon 0.9 to 2.3 eV too high. Nine of the alloy channels weren't compared, SiGe among them. The channel's gap, which the barrier for electrons subtracts, is unchecked, as are the density, the permittivity and the bonds.", "properties": {}}, "caveats": ["By our own rule, a cell is partly crystallised if its cations' strongest Bragg peak is over half a perfect crystal's. Glassy ones have 0.15 to 0.4 of it, and some lie between.", "The hybrid's gaps of these glasses can miss those of real films by about 2 eV either way. Silica's is 9.9 eV against a measured 8.9 (Afanas'ev and Stesmans, 2000)."], "quench_ps": 14.4, "partly_crystallised": false, "density_g_cm3": 3.056, "optical_permittivity_zz": 3.258, "gap_ev": {"r2scan": 4.029, "hse06": 5.347, "dielectric_dependent_pbe0": 6.708, "dielectric_dependent_pbe0_with_vibrations": 6.557}, "cations": {"Al": {"anions_around": 4.433, "median_bond_angstrom": 1.792}, "Ti": {"anions_around": 5.385, "median_bond_angstrom": 1.916}}, "largest_force_left_ev_angstrom": 0.034, "structure_from_learned_potential": {"lattice_angstrom": [[11.197, 0.0, 0.0], [0.0, 11.197, 0.0], [0.0, 0.0, 11.197]], "sites_fractional": [["O", 0.0466, 0.7197, 0.6693], ["O", 0.3816, 0.0656, 0.9196], ["Ti", 0.6159, 0.2539, 0.1189], ["Al", 0.2528, 0.8346, 0.4315], ["Al", 0.9647, 0.2394, 0.4611], ["O", 0.6637, 0.7431, 0.9201], ["O", 0.8945, 0.048, 0.9529], ["Al", 0.7569, 0.7393, 0.5722], ["Al", 0.8021, 0.5726, 0.2255], ["O", 0.3798, 0.7702, 0.5006], ["Al", 0.7768, 0.0299, 0.0603], ["O", 0.8699, 0.635, 0.4996], ["O", 0.6335, 0.7075, 0.476], ["Al", 0.2484, 0.054, 0.2725], ["Al", 0.0626, 0.2227, 0.9106], ["Al", 0.906, 0.8376, 0.1793], ["Ti", 0.963, 0.7549, 0.4135], ["O", 0.8748, 0.4994, 0.1091], ["Al", 0.9255, 0.9874, 0.5985], ["O", 0.1889, 0.9168, 0.552], ["O", 0.1231, 0.07, 0.9561], ["O", 0.2748, 0.1533, 0.1495], ["Ti", 0.1323, 0.2921, 0.2134], ["Al", 0.4862, 0.236, 0.5617], ["O", 0.2156, 0.277, 0.9213], ["O", 0.3454, 0.8717, 0.7246], ["O", 0.9112, 0.3595, 0.5475], ["Al", 0.6791, 0.1406, 0.3719], ["O", 0.8342, 0.163, 0.386], ["Al", 0.2419, 0.4167, 0.8506], ["O", 0.7702, 0.8679, 0.1022], ["O", 0.5969, 0.2585, 0.4469], ["Ti", 0.9866, 0.9387, 0.8667], ["O", 0.3927, 0.4487, 0.8317], ["O", 0.2798, 0.1054, 0.6835], ["Ti", 0.6551, 0.0129, 0.6067], ["Al", 0.1514, 0.8083, 0.0305], ["O", 0.1456, 0.5194, 0.4978], ["O", 0.6685, 0.644, 0.1737], ["O", 0.1063, 0.6772, 0.0993], ["O", 0.1625, 0.5299, 0.9158], ["O", 0.4868, 0.5464, 0.0503], ["O", 0.7627, 0.6474, 0.7136], ["Al", 0.649, 0.77, 0.0769], ["Ti", 0.4912, 0.655, 0.4394], ["O", 0.4474, 0.6949, 0.262], ["O", 0.6719, 0.8556, 0.6566], ["O", 0.7989, 0.0687, 0.6435], ["O", 0.6503, 0.0093, 0.4514], ["O", 0.8822, 0.8328, 0.8199], ["Ti", 0.9363, 0.3492, 0.7277], ["Al", 0.5301, 0.5526, 0.1985], ["O", 0.7844, 0.3204, 0.7486], ["O", 0.0909, 0.0628, 0.246], ["Ti", 0.0504, 0.5524, 0.0248], ["O", 0.3097, 0.9061, 0.298], ["O", 0.9647, 0.3618, 0.9164], ["O", 0.011, 0.2848, 0.3154], ["O", 0.2884, 0.8535, 0.0716], ["Al", 0.0192, 0.0567, 0.0913], ["Al", 0.9444, 0.055, 0.3246], ["O", 0.9906, 0.5115, 0.7144], ["Al", 0.4001, 0.0233, 0.7539], ["O", 0.0241, 0.2188, 0.7571], ["O", 0.2467, 0.678, 0.6927], ["O", 0.0849, 0.4209, 0.1294], ["O", 0.6071, 0.3925, 0.2148], ["O", 0.5063, 0.0944, 0.6365], ["O", 0.6359, 0.0775, 0.021], ["O", 0.2262, 0.4365, 0.6926], ["O", 0.2741, 0.1041, 0.4211], ["O", 0.5211, 0.3323, 0.6807], ["Al", 0.6074, 0.8309, 0.7967], ["Al", 0.6433, 0.6228, 0.8182], ["Al", 0.5018, 0.4374, 0.9428], ["Ti", 0.9231, 0.6681, 0.7745], ["O", 0.3642, 0.3348, 0.5352], ["O", 0.7774, 0.4715, 0.3464], ["Al", 0.3902, 0.8198, 0.1809], ["Ti", 0.1741, 0.8338, 0.7083], ["O", 0.6856, 0.4549, 0.5534], ["Al", 0.5117, 0.9957, 0.9823], ["O", 0.8772, 0.848, 0.5396], ["Al", 0.3939, 0.7196, 0.6604], ["O", 0.4368, 0.5728, 0.5894], ["O", 0.1192, 0.7529, 0.402], ["O", 0.0381, 0.9712, 0.7107], ["Al", 0.6299, 0.4061, 0.3829], ["Ti", 0.1871, 0.094, 0.5546], ["O", 0.0036, 0.0733, 0.4866], ["Al", 0.3931, 0.4372, 0.6662], ["O", 0.8788, 0.0544, 0.1773], ["O", 0.8972, 0.6955, 0.2586], ["O", 0.118, 0.2551, 0.5267], ["O", 0.1278, 0.8343, 0.8733], ["O", 0.0269, 0.2171, 0.0769], ["O", 0.5211, 0.7053, 0.7568], ["O", 0.242, 0.3544, 0.3152], ["Al", 0.6602, 0.3951, 0.6994], ["O", 0.019, 0.8907, 0.0757], ["O", 0.7746, 0.2638, 0.0715], ["O", 0.5429, 0.9623, 0.8287], ["Al", 0.2664, 0.1402, 0.992], ["Al", 0.1329, 0.5679, 0.6496], ["Al", 0.8294, 0.4839, 0.4957], ["O", 0.9334, 0.6269, 0.923], ["O", 0.933, 0.8966, 0.3245], ["O", 0.5194, 0.8672, 0.0875], ["Ti", 0.2144, 0.3777, 0.4737], ["O", 0.6078, 0.144, 0.2366], ["O", 0.5089, 0.2953, 0.006], ["O", 0.6258, 0.4746, 0.8393], ["O", 0.5138, 0.5113, 0.3609], ["Ti", 0.9099, 0.3451, 0.069]]}, "structure_after_r2scan": {"lattice_angstrom": [[11.338, 0.068, 0.1], [0.068, 11.362, 0.341], [0.1, 0.341, 10.841]], "sites_fractional": [["O", 0.0492, 0.7174, 0.6715], ["O", 0.386, 0.0701, 0.9186], ["Ti", 0.6216, 0.261, 0.122], ["Al", 0.2525, 0.8311, 0.4289], ["Al", 0.9626, 0.244, 0.451], ["O", 0.6538, 0.7445, 0.9216], ["O", 0.9055, 0.0522, 0.9454], ["Al", 0.748, 0.7436, 0.5722], ["Al", 0.8165, 0.5792, 0.2216], ["O", 0.3821, 0.768, 0.4941], ["Al", 0.7823, 0.0399, 0.0501], ["O", 0.8654, 0.6385, 0.5039], ["O", 0.6339, 0.7124, 0.4691], ["Al", 0.244, 0.0512, 0.2738], ["Al", 0.0615, 0.2204, 0.9108], ["Al", 0.8985, 0.8517, 0.1838], ["Ti", 0.9642, 0.7544, 0.4199], ["O", 0.9003, 0.4915, 0.1238], ["Al", 0.9172, 0.9823, 0.6038], ["O", 0.1895, 0.9127, 0.5482], ["O", 0.1315, 0.0681, 0.9576], ["O", 0.2713, 0.1589, 0.1503], ["Ti", 0.1519, 0.2961, 0.211], ["Al", 0.4878, 0.2426, 0.5642], ["O", 0.2129, 0.2753, 0.9139], ["O", 0.3504, 0.8654, 0.7247], ["O", 0.908, 0.3555, 0.5446], ["Al", 0.6816, 0.1467, 0.377], ["O", 0.8352, 0.167, 0.3773], ["Al", 0.2358, 0.4172, 0.8477], ["O", 0.7688, 0.8772, 0.0955], ["O", 0.6054, 0.264, 0.452], ["Ti", 0.9887, 0.9337, 0.8674], ["O", 0.3849, 0.4499, 0.8342], ["O", 0.2659, 0.0932, 0.6881], ["Ti", 0.6479, 0.0133, 0.6229], ["Al", 0.1523, 0.8003, 0.0351], ["O", 0.131, 0.5207, 0.4999], ["O", 0.6795, 0.644, 0.1662], ["O", 0.1088, 0.6617, 0.0888], ["O", 0.1443, 0.5347, 0.877], ["O", 0.4896, 0.5483, 0.0481], ["O", 0.756, 0.6495, 0.7183], ["Al", 0.6519, 0.7801, 0.0779], ["Ti", 0.4961, 0.657, 0.4331], ["O", 0.4589, 0.6995, 0.2557], ["O", 0.6565, 0.8515, 0.656], ["O", 0.7928, 0.0584, 0.6576], ["O", 0.6528, 0.0156, 0.4621], ["O", 0.8868, 0.832, 0.8232], ["Ti", 0.9287, 0.3497, 0.7328], ["Al", 0.5433, 0.5541, 0.1946], ["O", 0.7794, 0.3161, 0.7602], ["O", 0.0901, 0.0448, 0.2491], ["Ti", 0.0492, 0.5465, 0.0134], ["O", 0.3145, 0.9095, 0.2934], ["O", 0.9647, 0.3596, 0.9231], ["O", 0.0095, 0.2883, 0.2946], ["O", 0.2894, 0.8396, 0.069], ["Al", 0.0273, 0.0497, 0.0913], ["Al", 0.9432, 0.0525, 0.327], ["O", 0.9756, 0.5115, 0.7066], ["Al", 0.3934, 0.0196, 0.7514], ["O", 0.0209, 0.2223, 0.7558], ["O", 0.2467, 0.6758, 0.6871], ["O", 0.1185, 0.4141, 0.1043], ["O", 0.6209, 0.3953, 0.2143], ["O", 0.4957, 0.0987, 0.636], ["O", 0.644, 0.0904, 0.0097], ["O", 0.2277, 0.4331, 0.6831], ["O", 0.2626, 0.1043, 0.4199], ["O", 0.5208, 0.3319, 0.6865], ["Al", 0.5808, 0.8237, 0.7972], ["Al", 0.6404, 0.6206, 0.8298], ["Al", 0.4936, 0.4387, 0.9461], ["Ti", 0.9154, 0.6696, 0.7692], ["O", 0.3652, 0.3364, 0.5355], ["O", 0.785, 0.4786, 0.3485], ["Al", 0.3953, 0.8254, 0.1771], ["Ti", 0.1781, 0.828, 0.7068], ["O", 0.6883, 0.4564, 0.5577], ["Al", 0.5222, 0.0106, 0.9768], ["O", 0.8737, 0.8433, 0.5542], ["Al", 0.3939, 0.7124, 0.6582], ["O", 0.4387, 0.5712, 0.5874], ["O", 0.1196, 0.758, 0.398], ["O", 0.0397, 0.9725, 0.7055], ["Al", 0.6419, 0.412, 0.3888], ["Ti", 0.1741, 0.0895, 0.5577], ["O", 0.9969, 0.0742, 0.4869], ["Al", 0.3945, 0.4348, 0.664], ["O", 0.8822, 0.043, 0.1741], ["O", 0.9, 0.704, 0.2563], ["O", 0.1124, 0.2542, 0.5212], ["O", 0.1302, 0.8324, 0.874], ["O", 0.0324, 0.209, 0.0791], ["O", 0.5126, 0.6935, 0.7635], ["O", 0.2379, 0.3642, 0.3219], ["Al", 0.6572, 0.3932, 0.7081], ["O", 0.0217, 0.8853, 0.0777], ["O", 0.7847, 0.2599, 0.0805], ["O", 0.5432, 0.9645, 0.8229], ["Al", 0.2674, 0.141, 0.9876], ["Al", 0.1273, 0.5678, 0.6582], ["Al", 0.8329, 0.4881, 0.5022], ["O", 0.921, 0.62, 0.9228], ["O", 0.921, 0.8966, 0.3367], ["O", 0.5237, 0.8799, 0.0857], ["Ti", 0.2078, 0.3831, 0.4877], ["O", 0.6063, 0.1467, 0.2402], ["O", 0.5048, 0.2975, 0.0157], ["O", 0.6211, 0.4722, 0.8445], ["O", 0.5254, 0.5141, 0.3606], ["Ti", 0.9195, 0.3341, 0.0886]]}, "run_times": ["r²SCAN and HSE06 on the channel's crystal in our DFT code (8 atoms): 41 s on 16 vCPUs (AMD EPYC).", "melt, quench and vibrations of the glass with PET-MAD, 6 runs (114 atoms): 2,612 to 3,048 s each on 4 vCPUs (AMD EPYC).", "r²SCAN relaxation of the glass in our DFT code, 6 runs (114 atoms): 104 to 600 s each on 16 vCPUs (AMD EPYC, Intel Xeon).", "levels of the glass in our DFT code, once with HSE06 and twice with dielectric-dependent PBE0, 6 runs (114 atoms): 201 to 953 s each on 16 vCPUs (AMD EPYC).", "melt and quench of the insulator on the channel with PET-MAD, 10 runs (251 atoms): 577 to 1,556 s each on 16 vCPUs (AMD EPYC, Intel Xeon).", "r²SCAN relaxation of the stack in our DFT code, 10 runs (251 atoms): 213 to 813 s each on 16 vCPUs (AMD EPYC, Intel Xeon)."]}